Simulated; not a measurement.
{"formula": "LiYbP4O12", "space_group": "C2/c", "property": "band gap", "method": {"name": "HSE06, without phonons or spin–orbit coupling", "program": "dft", "known_error": "We have no test on such magnets, and in our tests on 44 magnetic insulators of 3d metals HSE06 missed the measured gap by 0.7 eV on average."}, "notes": ["HSE06's band edges were sought on its k-mesh, at points where the ground state's bands lie at or near their edges, and where its own levels pointed to a narrower gap. So a place that symmetry doesn't fix is usually taken from those bands, and is only rough.", "Spin–orbit coupling, which is left out, splits a partly filled f shell, and may change this gap markedly.", "Coordinates of k are in the reciprocal axes of the conventional cell.", "The remaining notes are on the crystal's structure and ground state.", "r²SCAN binds trivalent Yb too weakly, by about 0.6 eV for each Yb atom beyond its usual error, and divalent YbCl₂ by 0.4, in our tests against measurement. It also puts Yb's filled 4f levels too high, which narrows the gap of a compound of divalent Yb or closes it.", "r²SCAN can choose the wrong magnetic order, or give one to a crystal that really has none."], "caution": "The crystal's structure or ground state is in some doubt; see the notes after the results.", "structure": {"cell": {"a": 16.169, "b": 7.014, "c": 9.499, "beta": 125.98}, "sites": [["Li", "4e", 0, 0.2067, 0.25], ["Yb", "4e", 0, 0.702, 0.25], ["P", "8f", 0.1365, 0.0528, 0.1573], ["P", "8f", 0.1454, 0.3496, 0.5969], ["O", "8f", 0.0642, 0.0039, 0.2018], ["O", "8f", 0.0693, 0.4178, 0.4156], ["O", "8f", 0.1122, 0.2172, 0.0398], ["O", "8f", 0.1269, 0.3807, 0.7311], ["O", "8f", 0.1557, 0.1254, 0.5765], ["O", "8f", 0.2451, 0.0783, 0.3406]], "relaxed_in": "r²SCAN", "starting_structure": "a measured one from the Crystallography Open Database"}, "values": {"band_gap_eV": 4.95, "gap_type": "direct", "valence_top_at": "near k = (0, 0.36, 0)", "conduction_bottom_at": "near k = (0, 0.36, 0)", "least_direct_gap_eV": 4.95, "band_gap_with_spin_orbit_eV": null}, "ground_state": {"method": "r²SCAN", "program": "dft", "energy_above_hull_meV_per_atom": 0, "band_gap_eV": 1.08, "band_gap_with_spin_orbit_eV": 0.84, "magnetic_order": "ferromagnetic", "kind_of_order_is_decided_in_this_method": false}, "notes_on_the_results": {"notes": ["Both edges belong to the minority spin.", "The conduction bands are as low at the zone-boundary point k = (0.5, 0.5, 0), to within 0.01 eV.", "HSE06 with spin–orbit coupling isn't set up here for magnets. The change that the coupling makes in r²SCAN would leave a gap of 4.71 eV, but what it does to this partly filled shell there needn't hold in HSE06.", "The remaining notes are on the crystal's structure and ground state.", "One compound that might be among its lowest competing phases, YbP₃O₉ (space group R-3, with 104 atoms in its primitive cell), went uncalculated, so the energy above the hull may be too low.", "The magnetic order is undecided, since the lowest states are too close to rank with confidence."]}, "run_times": {"this_property": ["HSE06 single point with band energies (36 atoms, 3×3×3 k-mesh, bands at 7 k-points, spin-polarised): 22 min on 16 vCPUs (AMD EPYC)."]}}